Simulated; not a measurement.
{"formula": "Tb2O3", "space_group": "C2/m", "property": "band gap under pressure", "method": {"name": "r²SCAN, from cells of slightly less and more volume with the shape and atoms relaxed, at 0 K", "program": "our DFT code", "known_error": "In our tests of r²SCAN on nine mostly stiff crystals without moments, the gap's dE/d ln V was on average 1.0 eV from the measured one and its dE/dP 7 meV per GPa, though a soft crystal's error per GPa can be many times that; none of those tests used our PAW files with 4f in the core."}, "notes": ["With 4f held in the core, the band edges are those of the other electrons, and the real crystal may have a 4f level between them.", "The remaining notes are on the crystal's structure and ground state.", "A real form can lie above another if it is made at high pressure or temperature. DFT can also misrank two forms, as r²SCAN puts rutile above anatase, and hcp Co above bcc.", "Tb is calculated as trivalent, with its 4f electrons held in the core, so their moment and levels are left out. Its PAW file is pslibrary's, regenerated with an added f projector that was set by agreement with VASP.", "Tb's filled 4f level can really lie above the anions' bands, and narrow the gap greatly.", "The gap in r²SCAN is usually too narrow, unless a real 4f level lies inside it."], "caution": "The crystal's structure or ground state is in some doubt; see the notes after the results.", "structure": {"cell": {"a": 13.984, "b": 3.515, "c": 8.656, "beta": 100.03}, "sites": [["Tb", "4i", 0.135, 0, 0.4872], ["Tb", "4i", 0.1906, 0, 0.1374], ["Tb", "4i", 0.4668, 0, 0.1872], ["O", "2a", 0, 0, 0], ["O", "4i", 0.0282, 0, 0.6562], ["O", "4i", 0.2946, 0, 0.3759], ["O", "4i", 0.3251, 0, 0.0294], ["O", "4i", 0.3718, 0, 0.7171]], "relaxed_in": "r²SCAN", "starting_structure": "a measured one from the Crystallography Open Database"}, "values": {"gap_slope_with_pressure_meV_per_GPa": 14.6, "gap_slope_with_log_volume_eV": -2.24, "least_direct_gap_slope_with_log_volume_eV": -1.93, "hydrostatic_bulk_modulus_GPa": 153}, "measured": ["The measured bulk modulus is 133 GPa, at room temperature, by x-ray diffraction under pressure, on a powder (Ibáñez et al., arXiv:2005.12956, 2020).", "A bulk modulus that is fitted to volumes under pressure depends on how fast the fit lets it rise with pressure, and can be off by several per cent. At room temperature it also tends to lie below its value at 0 K.", "Measured: bulk modulus 133 GPa (powder, synchrotron XRD)."], "ground_state": {"method": "r²SCAN", "program": "our DFT code", "energy_above_hull_meV_per_atom": 23, "band_gap_eV": 4.49, "magnetic_order_without_4f_moments": "none"}, "notes_on_the_results": {"notes": ["With 2% less and more volume (steps of 0.02 in ln V), and the shape and atoms relaxed, the pressure changes by +3.17 and −2.96 GPa, which is a bulk modulus of 153 GPa. Each 1% of volume changes a by 0.52%, b by 0.21% and c by 0.31%, and the angles too.", "The r²SCAN gap changes by +47 meV when squeezed and by −43 meV when stretched, so dE/d ln V is −2.24 eV and dE/dP is 14.6 meV per GPa.", "The least direct gap changes by +41 meV when squeezed and by −36 meV when stretched, so its dE/d ln V is −1.93 eV and its dE/dP is 12.6 meV per GPa.", "The remaining notes are on the crystal's structure and ground state.", "The crystal lies 23 meV per atom above another structure of this formula, a measured one (COD 1537837) in space group Ia-3."]}, "run_times": {"this_property": ["Our DFT code, r²SCAN relaxation in a fixed cell, 9 runs (15 atoms, 225 k-points): from 12 s (4 steps) to 25 s (5 steps) on 16 vCPUs (AMD EPYC), summing to 2.6 min.", "Our DFT code, r²SCAN single point with band energies, 3 runs (15 atoms, 60 k-points, bands at 58 k-points): 7 to 8 s each on 16 vCPUs (AMD EPYC), summing to 23 s.", "Together these used 48 vCPU-minutes."]}}